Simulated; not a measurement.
{"formula": "Li3Sc3SiS8", "space_group": "R-3m", "property": "refractive index and optical absorption", "method": {"name": "r²SCAN by independent particles, moved to HSE06's gap, without excitons, local fields, phonons or spin–orbit coupling", "program": "dft", "known_error": "In our tests on 54 crystals with direct gaps over 1.2 eV, it missed the refractive index measured below the gap by 3% on average, while Abbe numbers were about a quarter too high, and absorption near the edge was often only half the measured."}, "notes": ["The onsets share the error of HSE06's gap. In our tests on 150 semiconductors to which it gave 1 to 4 eV, HSE06 missed the measured gap by 0.3 eV on average, and was up to about 1 eV too narrow in ionic ones."], "caution": "Some of these results are doubtful; see the notes after them.", "structure": {"cell": {"a": 7.274, "c": 18.219}, "sites": [["Li", "9d", 0.5, 0, 0.5], ["Sc", "9e", 0.5, 0, 0], ["Si", "3a", 0, 0, 0], ["S", "6c", 0, 0, 0.2537], ["S", "18h", 0.1519, 0.8481, 0.0748]], "relaxed_in": "r²SCAN", "starting_structure": "a calculated one from the Alexandria database"}, "values": {"refractive_index_at_long_wavelengths": 2.48, "electronic_permittivity": 6.16, "refractive_index_at_589_nm": 2.64, "refractive_index_at_589_nm_by_polarisation": {"across c": 2.74, "along c": 2.45}, "birefringence_at_long_wavelengths": 0.213, "birefringence_at_589_nm": 0.285, "abbe_number": null, "onset_of_direct_absorption_at_1_per_μm_eV": 2.78, "onset_above_band_gap_eV": 1.17, "onset_of_direct_absorption_at_10_per_μm_eV": 3.16, "direct_absorption_at_589_nm_per_μm": 0.68, "efficiency_of_an_ideal_solar_cell_0.5_μm_thick_by_direct_absorption_percent": 15.3}, "ground_state": {"method": "r²SCAN", "program": "dft", "energy_above_hull_meV_per_atom": 63, "magnetic_order": "none"}, "notes_on_the_results": {"notes": ["Every transition is moved up by 0.59 eV, which makes the least direct gap 1.61 eV, as in HSE06. That is also its band gap.", "The transition across r²SCAN's least direct gap, at Γ, is weak: its Kane energy 2|p|²/m is 0.27 eV, as a mean over polarisations (0.40 across c and 0.00 along c). That is summed over the 2 transitions within about 0.03 eV of the lowest. The first transition at that point whose mean Kane energy is 1 eV or more lies 1.15 eV higher.", "Direct absorption that is under 1 per μm, but can still matter in a thick piece, begins at the least direct gap of 1.61 eV.", "Some polarisation reaches 1 per μm at 2.76 eV, and at 3.02 eV all of them do, a spread of 0.26 eV. By axis, it is first reached at 2.76 eV across c and 3.02 eV along c.", "Up to 9 eV, the mean ε₂, smoothed by 0.1 eV, has peaks of 0.20 at 1.9 eV, 5.3 at 4.2 eV, 8.5 at 6.0 eV and 9.0 at 6.9 eV.", "Light of 589 nm lies above the direct gap, so the index there is the real part of a complex one, which we haven't tested and which can change fast with the wavelength. The mean index rises by 0.1587 from 656 to 486 nm, for an Abbe number of 10.4, which doesn't count, since the crystal absorbs at or near those wavelengths.", "Sunlight (AM1.5G) offers 25.1 mA/cm² above the band gap of 1.61 eV, of which a film 500 nm thick on a mirror, with no reflection at its front, absorbs 12.9. With only the radiative loss of a perfect absorber with that gap, a film's efficiency would be 15.3%.", "The remaining notes are on the crystal's structure and ground state.", "At its size, the gap in r²SCAN is typically 20 to 40% too narrow, by our tests, and can be under half the real one."]}, "run_times": {"this_property": ["HSE06 single point with band energies (15 atoms, 4×4×4 k-mesh, bands at 1 k-point): 28 s on 16 vCPUs (Intel Xeon).", "r²SCAN single point with independent-particle optics (15 atoms, 4×4×4 k-mesh, 117 bands, k·p interpolation between the k-points): 65 s on 4 vCPUs (Intel Xeon).", "r²SCAN single point with independent-particle optics (15 atoms, 4×4×4 k-mesh, 1 k-point for the optics, 36 empty bands): 21 s on 4 vCPUs (Intel Xeon).", "Together these used 13 vCPU-minutes."]}}